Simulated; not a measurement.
{"material": "amorphous Si₆₁Ca₂₀Al₁₀Na₉ oxide", "family": "silicate glasses and oxynitrides", "design": {"base": "Si", "second": "Na", "second_percent": 9, "third": "Ca", "third_percent": 20, "fourth": "Al", "fourth_percent": 10, "nitrogen": 0}, "nominal_atomic_percent": {"Al": 3.82, "Ca": 7.65, "Na": 3.44, "O": 61.76, "Si": 23.33}, "method": "One cell of this glass, which learned potentials quenched from the melt and DFT then relaxed. One cell's values scatter about the glass's. Springs kept the hot anions from pairing. So fast a quench leaves more disorder than a real glass has, and the composition may really crystallise or unmix. VASP then calculated the cells in r²SCAN+rVV10 at one k-point, without spin. A cell counts as relaxed if no force is over 0.15 eV/Å. A learned potential proposes how the ions follow a strain or a field, and directions in which it slides are pinned. That can leave one cell's modulus a fifth too high. The moduli are Voigt's averages, an upper bound. Neighbours are counted within 1.32 times the cation's usual distance to its three nearest anions, and their means are over the cations. The mean bond length averages each kind of bond's median. The formation energy is from the elements' crystals and molecules, whose runs had their own cutoff and k-meshes, with no correction. The electrons' responses are plain r²SCAN's. The spectrum is of independent electrons on a finer mesh, with the empty bands raised by HSE06's shift. Tauc's line is fitted where α is 30,000 to 200,000 per cm, and no gap is given where it ends well below the cells' lowest transitions. The index is at 633 nm, from ε∞ in a finite field, with that spectrum's dispersion.", "check_against_measurements": {"summary": "Against measurements on dense films and bulk glasses of oxides and oxynitrides, this method's mean error, and its root-mean-square error in a change, were: density 1% low and 5% (45 cases); Young's modulus 18% low and 21% (29 cases); index 1% high and 3% (34 cases); dielectric constant κ 3% low and 37% (76 cases); Tauc gap 13% low and 23% (31 cases, and 1 with no value). Over amorphous materials of all sorts, they were 1% high and 2% for 50 bond lengths, and 1% high and 13% for 53 coordination numbers. No formation energy or thermal conductivity was compared.", "properties": {"density": {"bar": "met", "least_change_taken_as_resolved": "12%"}, "Young's modulus": {"bar": "missed, with an error in a change of 21% (23% among films), against a bar of 11% and 64% for predicting no change", "least_change_taken_as_resolved": "26%"}, "refractive index": {"bar": "missed, with an error in a change of 4.1% among films, against a bar of 3.5% and 19% for predicting no change", "least_change_taken_as_resolved": "7%"}, "dielectric constant κ": {"bar": "missed, with an error in a change of 37% (45% among films), against a bar of 15% and 90% for predicting no change", "least_change_taken_as_resolved": "57%"}, "Tauc gap": {"bar": "missed, with an error in a change of 23%, against a bar of 9% and 39% for predicting no change", "least_change_taken_as_resolved": "26%"}, "mean bond length": {"bar": "missed, with an error in a change of 2.7% among films, against a bar of 2% and 22% for predicting no change", "least_change_taken_as_resolved": "4%"}, "mean coordination number": {"bar": "missed, with an error in a change of 13% (15% among films), against a bar of 10% and 69% for predicting no change", "least_change_taken_as_resolved": "17%"}}}, "atoms_in_the_cell": {"Al": 3, "Ca": 8, "Na": 3, "O": 62, "Si": 24}, "density_g_per_cm3": 2.666, "youngs_modulus_gpa": 75.346, "mean_coordination": 4.684, "mean_bond_length_angstrom": 1.963, "formation_energy_ev_per_atom": -3.049, "static_dielectric_constant": 7.224, "refractive_index": 1.576, "tauc_gap_ev": 6.411, "bulk_modulus_gpa": 43.405, "shear_modulus_gpa": 31.117, "electronic_dielectric_constant": 2.449, "hse06_gap_between_levels_at_gamma_ev": 5.401, "failures": [], "structure_from_the_learned_potential": {"cubic_cell_side_angstrom": 11.027, "positions_angstrom": {"Al": [[7.523, 7.442, 1.947], [8.876, 2.667, 5.237], [3.366, 6.442, 7.717]], "Ca": [[9.396, 7.705, 10.358], [4.425, 5.886, 3.504], [10.308, 8.551, 3.209], [2.03, 3.959, 10.94], [1.009, 9.557, 8.426], [0.061, 0.897, 2.428], [4.0, 9.547, 5.887], [0.333, 5.322, 8.282]], "Na": [[6.083, 9.605, 9.155], [6.074, 1.473, 6.683], [5.894, 6.199, 9.845]], "O": [[0.901, 3.994, 4.814], [5.291, 3.999, 7.38], [0.644, 3.207, 9.052], [1.947, 10.096, 6.38], [5.878, 0.815, 0.35], [10.292, 0.925, 8.73], [2.793, 8.14, 10.999], [2.115, 7.52, 8.497], [7.177, 3.217, 0.362], [9.012, 10.205, 10.224], [0.37, 8.886, 10.511], [3.36, 2.469, 6.412], [8.323, 0.807, 1.057], [1.101, 7.74, 1.859], [10.038, 5.774, 3.91], [2.922, 7.147, 6.084], [9.552, 4.143, 5.945], [4.438, 0.028, 8.073], [10.315, 2.137, 4.251], [10.053, 10.1, 1.695], [4.477, 3.046, 4.142], [7.422, 7.744, 9.062], [2.941, 5.536, 1.598], [7.125, 5.925, 0.862], [5.077, 6.658, 7.497], [5.563, 10.097, 2.366], [6.19, 1.614, 2.754], [0.659, 8.292, 5.039], [4.443, 0.54, 4.982], [1.538, 1.848, 0.864], [5.812, 7.515, 2.478], [2.018, 1.741, 4.355], [2.726, 4.769, 7.537], [10.462, 10.123, 6.587], [1.792, 0.793, 8.522], [7.379, 5.539, 7.487], [3.342, 0.384, 10.44], [8.304, 10.012, 5.127], [3.761, 0.954, 1.908], [5.776, 5.501, 5.191], [0.254, 10.555, 4.109], [0.386, 5.158, 1.857], [6.224, 4.215, 2.623], [1.839, 10.284, 1.275], [0.493, 2.03, 6.62], [7.8, 8.939, 0.977], [7.747, 1.399, 9.591], [0.443, 6.069, 6.079], [9.641, 6.764, 8.284], [7.217, 2.873, 4.74], [7.938, 7.8, 6.371], [8.22, 10.489, 7.841], [1.111, 5.977, 10.345], [3.713, 8.542, 3.733], [9.358, 6.871, 1.64], [6.01, 8.9, 4.755], [3.681, 5.968, 9.66], [1.877, 6.285, 3.835], [8.854, 4.286, 2.028], [8.715, 1.305, 6.291], [3.672, 2.575, 8.936], [8.148, 7.895, 3.638]], "Si": [[0.552, 1.849, 8.246], [3.588, 1.857, 4.914], [2.414, 6.881, 10.012], [10.675, 4.97, 5.172], [3.415, 0.922, 8.898], [0.7, 2.409, 5.057], [5.322, 0.572, 1.896], [5.905, 5.454, 6.76], [1.644, 6.193, 2.206], [5.191, 8.79, 3.267], [0.678, 9.899, 5.469], [7.324, 4.444, 1.431], [7.577, 8.542, 4.993], [6.041, 2.95, 3.663], [2.59, 0.65, 0.818], [8.102, 6.983, 7.813], [1.581, 6.982, 5.277], [3.744, 3.526, 7.569], [8.962, 10.762, 6.387], [9.892, 5.501, 2.307], [1.469, 8.82, 0.643], [7.261, 1.627, 0.112], [8.849, 0.314, 9.084], [8.745, 10.242, 0.832]]}}, "structure_relaxed_by_dft": {"cubic_cell_side_angstrom": 11.0, "positions_angstrom": {"Al": [[7.482, 7.422, 1.93], [8.848, 2.669, 5.23], [3.376, 6.437, 7.702]], "Ca": [[9.387, 7.679, 10.34], [4.417, 5.865, 3.49], [10.262, 8.53, 3.211], [2.042, 3.935, 10.909], [1.002, 9.534, 8.401], [0.021, 0.911, 2.395], [4.0, 9.518, 5.892], [0.341, 5.315, 8.263]], "Na": [[6.076, 9.57, 9.157], [6.045, 1.436, 6.683], [5.905, 6.165, 9.804]], "O": [[0.905, 3.984, 4.809], [5.278, 3.993, 7.359], [0.649, 3.202, 9.017], [1.948, 10.08, 6.359], [5.862, 0.812, 0.353], [10.265, 0.914, 8.699], [2.805, 8.118, 0.002], [2.134, 7.52, 8.49], [7.149, 3.218, 0.349], [8.982, 10.174, 10.189], [0.384, 8.868, 10.482], [3.344, 2.455, 6.409], [8.316, 0.816, 1.049], [1.09, 7.715, 1.864], [10.021, 5.774, 3.909], [2.93, 7.147, 6.076], [9.535, 4.135, 5.949], [4.445, 0.036, 8.056], [10.274, 2.154, 4.22], [10.031, 10.055, 1.681], [4.451, 3.05, 4.136], [7.416, 7.722, 9.051], [2.941, 5.512, 1.584], [7.101, 5.917, 0.848], [5.086, 6.655, 7.47], [5.547, 10.077, 2.371], [6.183, 1.621, 2.757], [0.664, 8.28, 5.009], [4.449, 0.54, 4.975], [1.522, 1.851, 0.857], [5.771, 7.493, 2.467], [2.017, 1.735, 4.333], [2.717, 4.77, 7.514], [10.431, 10.079, 6.572], [1.792, 0.788, 8.497], [7.377, 5.519, 7.474], [3.328, 0.37, 10.423], [8.29, 9.966, 5.084], [3.749, 0.973, 1.916], [5.784, 5.484, 5.165], [0.233, 10.558, 4.102], [0.383, 5.134, 1.859], [6.196, 4.216, 2.616], [1.827, 10.264, 1.296], [0.485, 1.998, 6.589], [7.761, 8.921, 0.971], [7.722, 1.396, 9.552], [0.459, 6.064, 6.07], [9.64, 6.762, 8.26], [7.189, 2.884, 4.75], [7.921, 7.778, 6.356], [8.179, 10.449, 7.803], [1.123, 5.962, 10.327], [3.669, 8.534, 3.725], [9.334, 6.858, 1.63], [5.979, 8.86, 4.744], [3.693, 5.956, 9.63], [1.89, 6.258, 3.826], [8.825, 4.273, 2.034], [8.697, 1.293, 6.261], [3.659, 2.576, 8.932], [8.109, 7.837, 3.621]], "Si": [[0.552, 1.838, 8.213], [3.575, 1.849, 4.907], [2.427, 6.869, 10.002], [10.654, 4.964, 5.171], [3.41, 0.918, 8.887], [0.694, 2.394, 5.031], [5.307, 0.58, 1.903], [5.907, 5.44, 6.738], [1.643, 6.17, 2.199], [5.151, 8.769, 3.258], [0.677, 9.884, 5.449], [7.297, 4.437, 1.426], [7.547, 8.5, 4.972], [6.019, 2.956, 3.668], [2.579, 0.653, 0.83], [8.096, 6.969, 7.795], [1.593, 6.976, 5.257], [3.732, 3.52, 7.558], [8.934, 10.72, 6.352], [9.863, 5.491, 2.307], [1.469, 8.803, 0.657], [7.243, 1.627, 0.104], [8.818, 0.304, 9.042], [8.718, 10.214, 0.824]]}}, "run_times": ["melt and quench on the learned potential PET-MAD-S 1.6 (with VASP's single points, to correct its pressure), 6 runs (99 to 104 atoms): 6,769 to 11,620 s each on 4 vCPUs (AMD EPYC).", "r²SCAN+rVV10 relaxation in VASP, 6 runs (99 to 104 atoms): 581 to 1,749 s each on 16 vCPUs (AMD EPYC, Intel Xeon).", "r²SCAN response to a field in VASP, 4 runs (99 to 104 atoms): 875 to 2,484 s each on 16 vCPUs (AMD EPYC, Intel Xeon).", "r²SCAN+rVV10 force constants in VASP, 4 runs (99 to 104 atoms): 880 to 1,234 s each on 16 vCPUs (AMD EPYC, Intel Xeon).", "r²SCAN+rVV10 elastic constants in VASP, 6 runs (99 to 104 atoms): 1,283 to 2,035 s each on 16 vCPUs (AMD EPYC, Intel Xeon).", "HSE06 levels in VASP, 4 runs (99 to 104 atoms): 129 to 260 s each on 16 vCPUs (AMD EPYC, Intel Xeon).", "r²SCAN optical spectrum in VASP, 4 runs (99 to 104 atoms): 401 to 573 s each on 16 vCPUs (AMD EPYC, Intel Xeon)."]}